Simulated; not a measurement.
{"formula": "Ti6Zn2CN", "space_group": "Fm-3m", "property": "orbital make-up of the electronic states", "method": {"name": "r²SCAN, with Löwdin's projections of the states", "program": "our DFT code", "known_error": "In our tests on 61 crystals, our DFT code and VASP agreed within 0.05 eV on a centre and 1 point on a share nine times in ten, but another choice of orbitals often changes a share by 10 to 60% of itself, and typically moves a centre by 0.1 eV, or by 0.3 for an early metal's d and 0.7 for a metal's p."}, "notes": ["Our DFT code projects the states on free atoms' orbitals, made orthogonal by Löwdin's method, and our own script averages over energy, so counts and shares are approximate."], "caution": "The crystal's structure or ground state is in some doubt; see the notes after the results.", "values": {"filled_shells": null, "shares_at_the_fermi_level_percent": null}, "structure": {"cell": {"a": 8.234}, "sites": [["Ti", "24e", 0.2506, 0, 0], ["Zn", "8c", 0.25, 0.25, 0.25], ["C", "4a", 0, 0, 0], ["N", "4b", 0.5, 0.5, 0.5]], "relaxed_in": "r²SCAN", "starting_structure": "a calculated one from the Alexandria database"}, "ground_state": {"method": "r²SCAN", "program": "our DFT code", "energy_above_hull_meV_per_atom": 11, "magnetic_order": "ferromagnetic", "kind_of_order_is_decided_in_this_method": false}, "notes_on_the_results": {"notes": ["A run for this analysis departs from the ground state's: a moment differs by 0.44 μB. So one of the two isn't converged, or they are in different states. For that reason its figures, which follow, don't count as the crystal's values. Filled states per atom, of the shells that this analysis covers, with their centre, and in brackets their mean energies around the 10% and the 90% mark: Ti 3d, 2.9 electrons at −2.01 eV (−5.59 to −0.35); Zn 3d, 9.9 electrons at −7.06 eV (−7.13 to −6.94); C 2p, 3.4 electrons at −3.83 eV (−5.68 to −2.81); N 2p, 4.2 electrons at −5.58 eV (−6.43 to −3.49). Energies are from the Fermi level, and states are counted down to −12 eV, or −17 for Zn 3d. A shell may have gaps between its marks, and a little weight in a distant band can pull either one far out.", "A run for this analysis departs from the ground state's: a moment differs by 0.44 μB. So one of the two isn't converged, or they are in different states. For that reason its figures, which follow, don't count as the crystal's values. States at the Fermi level, per eV and per atom of each element: Ti 3d 1.019, Zn 3d 0.024, C 2p 0.042 and N 2p 0.026. So the states there are 95% Ti 3d, 1% Zn 3d, 1% C 2p and 3% in other orbitals. All the states, of both spins, per eV and atom: 0.644 at the Fermi level. Below it they average 0.572 over 0.3 eV and 0.714 over 1.5 eV, and above it 0.654 and 0.934. Within 1.5 eV of the Fermi level, and averaged over about 0.1 eV, that density is highest (2.18) at −1.25 eV, and stays above half of that from −1.43 to −1.12 eV. It is lowest (0.35) at −0.80 eV.", "The remaining notes are on the crystal's structure and ground state.", "The magnetic order is undecided, since the lowest states are too close to rank with confidence. DFT often gives a metal weak moments that the real one lacks, so this one's may not be real."]}, "run_times": {"this_property": ["Our DFT code, r²SCAN single point with density of states, 4 runs (10 atoms, 14×14×14 k-mesh for the density of states, spin-polarised): from 23 s (8×8×8 k-mesh) to 39 s (11×11×11 k-mesh) on 16 vCPUs (AMD EPYC), summing to 2.1 min."]}}